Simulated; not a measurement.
{"what": "The least recoil energy that knocks O off a surface, as in sputtering and in the ion step of plasma atomic layer etching", "surface": "bare TiN(100), then modified (added O: 4 in the cell, or 5.6 per nm²)", "kick": "It's given to the O atom, along the outward normal.", "series": "Other records change the material, its ending, the modifier, its coverage, the kicked atoms or the angle.", "method": "Born–Oppenheimer molecular dynamics in plane-wave PAW DFT, with r²SCAN in VASP, a cutoff of 400 eV and no dipole correction. It has a shifted 2×2 mesh, Gaussian smearing of 0.2 eV, whose free energy it follows, and the PAW files N, O and Ti_pv.", "search": "The kicked atoms are given one common velocity, and the rest start still, at 0 K. Velocity Verlet moves them on VASP's forces, with no thermostat and a time step that keeps each move under about 0.1 Å. As bonds stretch, the electrons are solved again from spin-polarised starts, and a lower state is taken. A trial near the threshold then goes back to about where that state became the lower. The energy that it still gains is added to the outward motion of the kicked atoms and their ligands. A trial ends once the leading atom has turned back, or has come clear, with whatever it carries, by 2.5 Å more than the covalent radii's sum and at least 4 Å, or by 0.8 Å less once it's over the whole slab and pulled by under 0.2 eV/Å. One that does neither in 1.6 ps or 700 steps, or that nears the slab's next image, counts as not leaving. One that is clear counts as leaving if it has energy to spare. That is its kinetic energy along the normal, less the binding that remains and the numerical drift of the total energy, of which a hot molecule, or one with atoms that weren't kicked, is charged only its rise's share. The binding comes from the slab and the fragment calculated apart, each neutral and as it stands. Kicks are tried until one that takes it off and one that doesn't lie within 6%. That assumes that a stronger kick never does less, which can fail where the atom runs into others or can take them with it. Where that seemed likely, a weaker kick was tried too.", "limits": "This is one site and one direction, and counts only the first flight. What leaves is taken to be neutral, and the electrons stay in their lowest state that was found. Their total spin is free to change, which a real flight may be too quick for, and would then cost more. There are no vibrations, which would spread the threshold, and no spin–orbit coupling, which would lower it for a heavy open-shell atom. It isn't the ion energy at which sputtering begins, since an ion passes on only part of its energy, and that has to be turned outwards.", "check_against_measurements": "Three thresholds in r²SCAN were checked against electron-beam damage. A threshold's largest part is the energy to free an atom, which was checked by 24 elements' cohesive energies, without zero-point or spin–orbit terms. In r²SCAN those are a mean of 0.36 eV (6%) off, and the differences between elements 0.51 eV (25%), of which 94% have the right sign. The three thresholds meet the marks that were set beforehand, and those differences miss theirs, of 20%. Neither check has a surface of this sort, so it's unchecked.", "slab": "Ti₃₂N₃₂O₄, over 71 Å². The slab was cut from the bulk crystal, with 4 atomic layers. The lowest 2 are held at the bulk's places. The modified layer is the lowest, in r²SCAN+rVV10 in our DFT code, of those that learned potentials proposed after 7,720 trial structures. A plasma leaves a layer that is less ordered, and often thicker. Its lattice is r²SCAN+rVV10's, from our DFT code. Its free atoms were relaxed in r²SCAN in VASP, to a largest force of 0.04 eV/Å.", "threshold_in_r²SCAN": {"eV": 9.62, "between_eV": [9.424, 9.942], "found": "where the spare energy vanishes, by interpolation", "the_O_leaves_just_above_it_as": "O", "ratio_to_the_frozen_removal_energy": 1.12}, "the_kicked_atoms": {"about": "In r²SCAN, before the kick. Bonds are judged by distance, up to 1.25 times the covalent radii's sum, but none is counted between a compound's cations, and only one for an H on a non-metal. Bader's charges scatter by about 0.1 e between like atoms.", "kicked_mass_Da": 16.0, "depth_of_the_O_under_the_highest_atom_Å": 0.0, "bonds_to_the_rest_Å": {"O–Ti": [1.82, 1.82]}, "Bader_charges_e": {"the_kicked_O": -1.09, "mean_of_the_atoms_that_hold_it": {"Ti": 2.03}}}, "frozen_removal_energy": {"about": "The energy to take the kicked atoms far away with every atom frozen, theirs and the slab's, as single points on the r²SCAN structure. The slab and the free atoms are each neutral, and each the lowest that a few starting spins led to. The other methods start from r²SCAN's electronic states, and only rVV10 has long-range dispersion. Nothing relaxes, so it's more than a desorption energy.", "eV": {"r²SCAN": 8.62, "r²SCAN+rVV10": 8.69, "PBEsol": 9.07, "RPBE": 8.14}, "the_methods": "agree that it costs energy", "spread_eV": 0.93, "spread_%_of_r²SCAN's": 10.8, "moments_in_r²SCAN_μB": {"free O": 2, "the slab that is left": 0.06}}, "trials_in_r²SCAN": [{"kick_eV": 9.424, "outcome": "O comes clear, but would fall back", "after_fs": 83, "steps_calculated": 43, "highest_rise_Å": 3.17, "kinetic_energy_along_the_normal_eV": 0.15, "binding_that_remains_eV": 0.33, "spare_eV": -0.23, "gained_by_changes_of_spin_state_eV": 0.22, "drift_of_the_total_energy_%_of_the_kick": 0.6}, {"kick_eV": 9.942, "outcome": "O leaves", "after_fs": 56, "steps_calculated": 45, "highest_rise_Å": 3.09, "kinetic_energy_along_the_normal_eV": 0.86, "spare_eV": 0.38, "drift_of_the_total_energy_%_of_the_kick": 0.7}, {"kick_eV": 12.37, "outcome": "O leaves", "after_fs": 41, "steps_calculated": 37, "highest_rise_Å": 3.3, "kinetic_energy_along_the_normal_eV": 3.47, "binding_that_remains_eV": 0.34, "spare_eV": 3.05, "gained_by_changes_of_spin_state_eV": 0.34, "drift_of_the_total_energy_%_of_the_kick": 0.7}], "the_slowest_flight_that_left": {"about": "In r²SCAN, after the kick of 9.942 eV. The rise, the kinetic energy and the pull are along the normal, for the centre of mass of the kicked atoms with any ligands that hung on them, less any that have broken away. Their moment is that within the PAW spheres, which hold only part of it.", "columns": ["fs", "rise_Å", "kinetic_energy_eV", "the_cell's_potential_energy_eV", "pull_back_eV_per_Å", "moment_μB"], "rows": [[5.08, 0.54, 8.0, 1.93, 6.0, 0.0], [11.17, 1.06, 4.69, 5.05, 5.95, 0.0], [17.88, 1.5, 2.87, 6.72, 2.38, 0.96], [27.99, 2.03, 1.81, 7.79, 1.55, 1.12], [40.73, 2.56, 1.16, 8.63, 0.9, 1.25], [53.53, 3.01, 0.88, 8.84, 0.4, 1.32]], "hardest_pull_eV_per_Å": 6.41, "at_a_rise_of_Å": 0.8, "as_O_comes_clear": {"angle_from_the_normal_deg": 0, "kinetic_energy_of_its_sideways_motion_eV": 0.0, "kinetic_energy_of_the_slab_eV": 0.34, "largest_move_of_an_atom_of_the_slab_Å": 0.25}}, "least_energy_of_a_particle_that_could_give_the_kick": {"about": "By the kinematics of one elastic head-on collision, from the r²SCAN threshold. They hold only for one direct hit from behind the atom, as by an electron that has crossed a thin foil, and aren't thresholds for a plasma's ions.", "an_ion_eV": {"He": 15.0, "Ne": 9.75, "Ar": 11.8, "Kr": 17.9, "Xe": 24.8}, "an_electron_keV": 65.9}, "tests_of_the_method": {"The frozen removal energy in r²SCAN on a shifted 4×4 mesh": {"eV": 8.62, "difference_eV": 0.0, "difference_%": 0.0}}, "structure": {"about": "In Å, with atoms counted from 0.", "cell": [[8.449, 0.0, 0.0], [0.0, 8.449, 0.0], [0.0, 0.0, 22.4]], "symbols": ["Ti", "Ti", "Ti", "Ti", "Ti", "Ti", "Ti", "Ti", "N", "N", "N", "N", "N", "N", "N", "N", "Ti", "Ti", "Ti", "Ti", "Ti", "Ti", "Ti", "Ti", "N", "N", "N", "N", "N", "N", "N", "N", "Ti", "Ti", "N", "N", "Ti", "Ti", "N", "N", "O", "Ti", "Ti", "N", "N", "Ti", "Ti", "N", "N", "Ti", "Ti", "N", "N", "Ti", "Ti", "N", "N", "Ti", "Ti", "N", "N", "Ti", "Ti", "N", "N", "O", "O", "O"], "positions": [[2.112, 4.224, 2.0], [4.224, 6.336, 2.0], [2.112, 0.0, 2.0], [4.224, 2.112, 2.0], [6.336, 4.224, 2.0], [0.0, 6.336, 2.0], [6.336, 0.0, 2.0], [0.0, 2.112, 2.0], [4.224, 4.224, 2.0], [6.336, 6.336, 2.0], [4.224, 0.0, 2.0], [6.336, 2.112, 2.0], [0.0, 4.224, 2.0], [2.112, 6.336, 2.0], [0.0, 0.0, 2.0], [2.112, 2.112, 2.0], [4.224, 4.224, 4.112], [6.336, 6.336, 4.112], [4.224, 0.0, 4.112], [6.336, 2.112, 4.112], [0.0, 4.224, 4.112], [2.112, 6.336, 4.112], [0.0, 0.0, 4.112], [2.112, 2.112, 4.112], [6.336, 4.224, 4.112], [0.0, 6.336, 4.112], [6.336, 0.0, 4.112], [0.0, 2.112, 4.112], [2.112, 4.224, 4.112], [4.224, 6.336, 4.112], [2.112, 0.0, 4.112], [4.224, 2.112, 4.112], [6.271, 4.289, 6.277], [6.403, -0.065, 6.277], [0.0, 4.225, 6.264], [0.001, 0.0, 6.202], [0.0, 4.224, 8.22], [-1.055, -1.056, 9.411], [2.031, 4.306, 8.365], [2.194, -0.081, 8.365], [0.0, 0.0, 10.454], [8.384, 6.403, 6.277], [8.514, 2.047, 6.277], [2.112, 6.337, 6.264], [2.113, 2.112, 6.201], [2.112, 6.337, 8.221], [1.056, 1.055, 9.411], [4.143, 6.418, 8.365], [4.306, 2.03, 8.365], [10.496, 0.065, 6.277], [10.627, -4.289, 6.277], [4.225, 0.0, 6.264], [4.225, -4.224, 6.202], [4.224, 0.0, 8.22], [3.169, -5.28, 9.411], [6.255, 0.081, 8.365], [6.418, -4.306, 8.365], [4.16, 2.178, 6.277], [4.289, -2.178, 6.277], [-2.112, 2.112, 6.264], [-2.112, -2.112, 6.201], [-2.112, 2.112, 8.221], [-3.169, -3.169, 9.411], [-0.081, 2.194, 8.365], [0.082, -2.194, 8.365], [2.112, -6.336, 10.453], [-2.112, -2.112, 10.453], [-4.225, -4.224, 10.454]], "held_atoms": [0, 1, 2, 3, 4, 5, 6, 7, 8, 9, 10, 11, 12, 13, 14, 15, 16, 17, 18, 19, 20, 21, 22, 23, 24, 25, 26, 27, 28, 29, 30, 31], "kicked_atoms": [40], "direction_of_the_kick": [0, 0, 1], "moves_of_over_0.2_Å_by_the_end_of_the_trial_at_9.942_eV": {"Ti 37": [0.08, 0.08, 0.22], "O 40": [0.0, 0.0, 3.09], "Ti 46": [-0.08, -0.08, 0.22]}}, "run_times": ["r²SCAN relaxation in VASP (68 atoms): 1,247 s on 32 vCPUs (AMD EPYC).", "single point in VASP (r²SCAN), 7 runs (67 to 68 atoms): 167 to 887 s each on 32 vCPUs (AMD EPYC, Intel Xeon).", "single points of a free atom or molecule in VASP, in several spin states (r²SCAN) (1 atoms): 37 s on 16 vCPUs (AMD EPYC).", "a leg of a r²SCAN trajectory in VASP, 7 runs (68 atoms): 2,338 to 5,407 s each on 32 vCPUs (AMD EPYC, Intel Xeon).", "single points in VASP (r²SCAN, r²SCAN+rVV10, PBEsol, RPBE), 2 runs (67 to 68 atoms): 310 to 316 s each on 32 vCPUs (AMD EPYC).", "single points of a free atom or molecule in VASP, in several spin states (r²SCAN, r²SCAN+rVV10, PBEsol, RPBE) (1 atoms): 45 s on 16 vCPUs (AMD EPYC).", "r²SCAN single point in VASP, with Bader's charges by critic2 (68 atoms): 293 s on 32 vCPUs (AMD EPYC)."]}